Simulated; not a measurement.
{"formula": "Ag2Cu2Cl7", "space_group": "C2/m", "property": "relaxed structure and formation energy", "method": {"name": "r²SCAN+rVV10", "program": "dft", "known_error": "On compounds with a large volume per atom in our tests, it missed measured formation enthalpies by 0.06 eV per atom and volumes by 1.7% on average. Its competing phases and elements may have used any of our builds. Put on one zero, their energies agreed within 0.13 meV per atom in nine of ten, but about one magnetic run in fifty ended in another state."}, "notes": ["A learned potential took the relaxation's first steps, and DFT finished it. No distortion of lower symmetry was looked for, except any that an order of spins or orbitals brings, so the crystal may be unstable against one.", "The hull is built from a list of measured and predicted phases of these elements, in the same method. Most of those were relaxed by a learned potential and then loosely by DFT, which in a few left the potential's cell as it was.", "In our tests the cohesive energies of 22 transition metals missed by 0.4 eV per atom on average, and a compound carries its elements' errors in proportion.", "A label such as Cl1 counts that element's sites, in the structure's order.", "The formation energy is relative to fcc Ag, fcc Cu and Cl₂ molecules.", "Our list of phases has no other structure of this formula, so none was compared.", "r²SCAN binds monovalent Cu in halides too weakly against divalent Cu and the metal, by 0.3 to 0.5 eV for each Cu atom in our tests against measurement. So it makes the real CuCl, CuBr and CuI unstable, and halides with less Cu too stable.", "Without a U, r²SCAN+rVV10 can turn an insulating oxide or halide with moments into a metal.", "r²SCAN+rVV10 can give a metal moments that are too large, or that the real one lacks, and can choose the wrong order."], "caution": "Some of these results are doubtful; see the notes after them.", "values": {"formation_energy_eV_per_atom": -0.634, "energy_above_hull_meV_per_atom": 95, "cohesive_energy_eV_per_atom": 2.8, "band_gap_eV": 0.0, "states_at_fermi_level_per_eV_per_atom": 0.31, "unenhanced_sommerfeld_coefficient_mJ_per_K2_per_mol_of_atoms": 0.72, "density_g_per_cm3": 3.7, "volume_Å3_per_atom": 24.08, "magnetic_order": "antiferromagnetic", "kind_of_order_is_decided_in_this_method": true, "net_moment_μB_per_formula_unit": 0.0, "dimensions_of_bonding": 3, "is_polar": false, "nearest_neighbours_Å": {"Cu–Cl": 2.27, "Ag–Cl": 2.49}, "neighbours": {"Ag": "6 Cl (2 at 2.49, 2 at 2.66 and 2 at 2.87 Å)", "Cu": "5 Cl at 2.27 to 2.47 Å [CuCl₅ trigonal bipyramid]", "Cl1": "2 Cu at 2.27 Å (180° apart)", "Cl2": "2 Cu at 2.32 and 2.47 Å (94° apart) and 2 Ag at 2.87 Å", "Cl3": "1 Cu at 2.29 Å and 2 Ag at 2.49 and 2.66 Å"}, "shortest_distances_of_other_pairs_Å": {"Cu–Cu": 3.51, "Ag–Cu": 3.67, "Ag–Ag": 3.86}, "lowest_mixture_of_other_formulas": [{"formula": "CuCl2", "space_group": "C2/m", "share_of_atoms": 0.545, "formation_energy_eV_per_atom": -0.804, "structure_is_from": "the Materials Project"}, {"formula": "Ag3Cl5", "space_group": "C2/m", "share_of_atoms": 0.242, "formation_energy_eV_per_atom": -0.621, "structure_is_by_analogy": true}, {"formula": "Ag3Cl4", "space_group": "P-1", "share_of_atoms": 0.212, "formation_energy_eV_per_atom": -0.66, "structure_is_by_analogy": true}], "energy_above_that_mixture_meV_per_atom": 95}, "structure": {"cell": {"a": 7.359, "b": 11.379, "c": 6.332, "beta": 92.31}, "sites": [["Ag", "4g", 0, 0.3007, 0], ["Cu", "4i", 0.284, 0, 0.3711], ["Cl", "2c", 0, 0, 0.5], ["Cl", "4i", 0.4175, 0, 0.7351], ["Cl", "8j", 0.2444, 0.1872, 0.2448]], "relaxed_in": "r²SCAN+rVV10", "before_relaxation": {"source": "a calculated one from the Alexandria database", "space_group": "C2/m", "cell": {"a": 7.368, "b": 12.004, "c": 6.472, "beta": 92.21}, "sites": [["Ag", "4g", 0, 0.31, 0], ["Cu", "4i", 0.2839, 0, 0.3748], ["Cl", "2c", 0, 0, 0.5], ["Cl", "4i", 0.416, 0, 0.728], ["Cl", "8j", 0.2364, 0.1754, 0.2279]]}}, "notes_on_the_results": {"notes": ["The states at the Fermi level are averaged over about 0.1 eV. Its bands overlap so little that this average may be what gives it most of them, so they and the Sommerfeld coefficient are only rough.", "Through its 6 Cl, Ag shares edges with 3 Ag and 2 Cu, and corners with 4 Cu. Through its 5 Cl, Cu shares edges with 2 Ag and 1 Cu, and corners with 4 Ag and 1 Cu (Cu–Cl–Cu 180°).", "In its magnetic order, a distortion strains the crystal by up to 2.7% and shifts atoms by up to 0.07 Å, which is averaged out in the structure that is given.", "Any gap is under 0.05 eV, as the valence and conduction bands touch or nearly do. They are at most 0.01 eV apart."]}, "run_times": {"relaxation_and_ground_state": ["The learned potential PET-MAD, first guess at the structure, which DFT may not use (11 atoms): 14 s on 4 vCPUs (Intel Xeon).", "r²SCAN+rVV10 single point, 2 runs (11 atoms): 26 s (120 k-points, light settings) and 29 s (32 k-points, spin-polarised) on 4 vCPUs (Intel Xeon).", "r²SCAN+rVV10 single point, 30 runs (spin-polarised): from 9 s (11 atoms, 120 k-points, light settings) to 72 s (22 atoms, 80 k-points, light settings) on 16 vCPUs (Intel Xeon), summing to 14 min.", "r²SCAN+rVV10 relaxation, 3 runs (spin-polarised): from 42 s (11 atoms, 150 k-points, 8 steps) to 98 s (22 atoms, 90 k-points, 8 steps) on 16 vCPUs (Intel Xeon), summing to 3.1 min.", "r²SCAN+rVV10 single point with band energies (22 atoms, 192 k-points, bands at 244 k-points, spin-polarised): 2.3 min on 16 vCPUs (Intel Xeon).", "Together these used 5.3 vCPU-hours."]}}